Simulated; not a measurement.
{"formula": "SrSnO3", "space_group": "Cmcm", "property": "point defect", "of": {"defect": "F on O's site", "site": ["O", "4c", 0, 0.9337, 0.25]}, "method": {"name": "r²SCAN supercell at one k-point, searched from several starting structures in PBEsol, corrected for its size, and set against HSE06's band edges", "program": "VASP 6.6.1, with our DFT code for the band edges and the permittivity, and pydefect 0.10.1 for the correction"}, "notes": ["Charges from +1 to −1 were calculated, in a supercell of 50 atoms whose images lie 9.5 Å apart. There, at one mean-value k-point, away from Γ, VASP relaxed twelve defect structures with PBEsol, and then, with r²SCAN, the best at each charge that the defect held. A relaxation stops, often at its first step in the second functional, once it is predicted to gain under 4 meV more in the first or 8 meV in the second, and that gain is counted. One that runs out of steps may have up to 50 meV left. The size correction (after Kumagai and Oba) uses a static permittivity of 11.0 to 13.3 by axis. Of two sites it is on the one that is lowest at a charge of +1, by 0.10 eV in PBEsol. Its other charges were started only there, and on another site its levels may differ.", "The remaining notes are on the crystal's structure and ground state.", "The gap in r²SCAN is typically 20 to 30% too narrow, by our tests."], "caution": "Some of these results are doubtful; see the notes after them.", "values": {"host_band_gap_eV": 4.13, "stable_charges": [1, 0], "further_charges_may_be_stable": true, "transition_levels": [{"charges": "+1/0", "above_valence_band_eV": null, "below_conduction_band_eV": null}], "formation_energy_with_fermi_level_at_valence_band_top_eV": {"+1": -2.26, "0": null, "-1": 6.49}, "formation_energy_with_fermi_level_in_mid_gap_eV": -0.19, "growth_for_these_energies": {"favours_the_defect": "most", "chemical_potentials_from_elements_at_0_K_eV": {"F": -4.57, "O": -2.87}, "in_equilibrium_with": ["the phases into which the crystal would decompose, in its place", "elemental Sn", "solid Sr₃Sn₂O₇ from the Materials Project", "solid Sr₂Sn₃O₈ (structure by analogy)", "solid SrF₂ from the Materials Project"]}, "unpaired_electrons": {"+1": 0, "0": 1}}, "structure": {"cell": {"a": 3.187, "b": 10.78, "c": 7.706}, "sites": [["Sr", "4c", 0, 0.2562, 0.25], ["Sn", "4a", 0, 0, 0], ["O", "4c", 0, 0.9337, 0.25], ["O", "8f", 0, 0.3748, 0.5489]], "relaxed_in": "r²SCAN", "starting_structure": "a calculated one from the Alexandria database"}, "ground_state": {"method": "r²SCAN", "program": "our DFT code", "energy_above_hull_meV_per_atom": 68, "magnetic_order": "none"}, "notes_on_the_results": {"notes": ["Aligned by the mean electrostatic potential, HSE06's valence-band top lies 0.84 eV below r²SCAN's, and its conduction-band bottom 0.14 eV above r²SCAN's, whose gap is 3.15 eV with the supercell's settings. These values leave out spin–orbit coupling, which hardly changes the ground state's gap. Unless it is said below, a deep level stays put while those edges move, so its depth changes by that edge's shift.", "It isn't known whether the defect can turn negative.", "At a charge of +1, it has 2 Sn at 2.20 Å and 2 Sr at 2.55 Å, where O had 2 Sn at 2.05 Å and 2 Sr at 2.49 Å. At a charge of 0 the defect has the localised electron. 38% of its orbital is on one Sn, with 39% in all on four O nearby. The Sn's 5 bonds to O, of 2.00 to 2.09 Å, lengthen by between 0.04 and 0.15 Å, and its bond to F, of 2.21 Å, lengthens by 0.21 Å.", "These energies put the crystal 29 meV per atom above its competing phases of other formulas, which is within the functional's error, so it is taken as level with them, which narrows the chemical potentials' range or fixes them.", "The following capture's numbers are only for information, and aren't settled, since the energy of one of its two charges isn't. At a charge of 0 the defect can capture a hole from the valence-band top, which frees 3.95 eV. The atoms then move, by 1.9 amu^½ Å in mass-weighted distance, and give 1.35 eV to phonons, so the emission peaks at 2.60 eV. Of that relaxation, 0.36 eV is the correction for the cell's size, mostly for the ions' polarisation beyond it. The motion and its forces are only those within the cell. By the forces that set off that motion, the phonons' mean energy is 56 meV, and so the Huang–Rhys factor is 24. That makes the band 0.65 eV wide at half its height in the cold, and 0.73 eV at 300 K. The two states' parabolas cross 1.3 eV up, which is the classical barrier to capture without light. Any error in HSE06's gap passes into these energies.", "At a charge of 0 the electron is loosely trapped. In our tests such ones came out up to 1.1 eV deeper than in HSE06, so that charge's energy and levels aren't settled.", "These numbers aren't settled, and are only for information. With the Fermi level at the valence-band top, the formation energy came out at 1.70 eV at a charge of 0. A localised carrier's energy is from an orbital of the distorted cell without it, and moves with its band edge from r²SCAN to HSE06. Counted from the valence-band top, the runs put the level (+1/0) at 3.95 eV.", "F₂ and O₂ are taken as no richer than at 1000 K and 1 bar, and all else is at 0 K. With the Fermi level less than 2.26 eV above the valence-band top its energy is below zero, so it would form until it had pushed the Fermi level back.", "Only the nearest neighbours are listed, so longer bonds may be left out. HSE06 often makes so wide a gap too narrow, by a few tenths of an eV or, in the widest, by over 2 eV, so levels may lie further from one edge or both than is given, and one just inside the true gap may be missed. The edges' error also passes into the formation energies of charged states, and of those with a shallow or localised carrier.", "The remaining notes are on the crystal's structure and ground state.", "The crystal lies 68 meV per atom above another structure of this formula, a measured one (COD 9014162) in space group Pnma."], "on_the_method": {"known_error": "Twenty donors' levels were 0.15 eV from measured ones on average, but the seven deeper than 0.1 eV were 0.4 off and the worst 1.4; formation energies were 0.5 eV off for Schottky and Frenkel pairs, nearly all in halides, and a like calculation of neutral oxygen vacancies was 0.8 eV off."}}, "run_times": {"this_property": ["Our DFT code, r²SCAN single point (10 atoms, 80 k-points): 4 s on 4 vCPUs (AMD EPYC).", "Our DFT code, HSE06 single point with band energies (10 atoms, 48 k-points, bands at 1 k-point): 31 s on 16 vCPUs (Intel Xeon).", "Our DFT code, r²SCAN single point with band energies (10 atoms, 144 k-points, bands at 4 k-points): 9 s on 4 vCPUs (Intel Xeon).", "Our DFT code, r²SCAN DFPT Γ-point phonons, permittivity and Born charges with their ground state (10 atoms, 80 k-points, further k-points of its own for the field's response): 31 s on 16 vCPUs (Intel Xeon).", "pydefect, finite-size charge corrections, 14 runs: 1 to 2 s each on 4 vCPUs (AMD EPYC), summing to 24 s.", "Its runs, timed or not, include those on the perfect crystal, and any on an element, but not those behind its hull of competing phases."]}}